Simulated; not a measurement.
{"formula": "SrCaSi", "space_group": "P4/nmm", "property": "effective masses", "method": {"name": "r²SCAN without spin–orbit coupling or phonons, as the bare bands' conductivity masses, averaged over each edge's carriers at 300 K", "program": "The DFT code and BoltzTraP2 26.3.1", "known_error": "In our tests against HSE06 with spin–orbit coupling, r²SCAN's mean masses were 8% off for the electrons of 12 semiconductors and 13% off for the holes of nine, which were mostly too light."}, "notes": ["A carrier's mass is the harmonic mean over directions.", "The distance to the next band is the least at one k-point, among the states within 0.1 eV of the edge.", "Coordinates of k are in the reciprocal axes of the conventional cell."], "structure": {"origin_choice": 2, "cell": {"a": 5.224, "c": 7.392}, "sites": [["Sr", "2a", 0.75, 0.25, 0], ["Ca", "2b", 0.75, 0.25, 0.5], ["Si", "2c", 0.25, 0.25, 0.2639]], "relaxed_in": "r²SCAN", "starting_structure": "a calculated one from the Alexandria database"}, "values": {"electron_mass_mₑ": 0.61, "electron_masses_by_direction_mₑ": {"in the ab plane": 0.66, "along c": 0.53}, "electron_density_of_states_mass_mₑ": 0.58, "effective_density_of_conduction_states_at_300_K_per_cm3": 1.1e+19, "conduction_bottom_at": "Γ", "distance_to_the_next_conduction_band_eV": 1.07, "hole_mass_mₑ": 1.7, "hole_masses_by_direction_mₑ": {"in the ab plane": 1.5, "along c": 2.4}, "hole_density_of_states_mass_mₑ": 4.6, "effective_density_of_valence_states_at_300_K_per_cm3": 2.4e+20, "valence_top_at": "near k = (0.41, 0.41, 0)", "distance_to_the_next_valence_band_eV": 0.0}, "ground_state": {"method": "r²SCAN", "program": "dft", "energy_above_hull_meV_per_atom": 60, "magnetic_order": "none"}, "notes_on_the_results": {"notes": ["The remaining notes are on the crystal's structure and ground state.", "The crystal lies 60 meV per atom above another structure of this formula, a measured one (COD 1528697) in space group Pnma.", "At its size, the gap in r²SCAN is typically 20 to 40% too narrow, by our tests, and can be under half the real one."]}, "run_times": {"this_property": ["r²SCAN single point with band energies, 2 runs (6 atoms, 108 k-points): 6 s (bands at 1 k-point) and 9 s (bands at 39 k-points) on 4 vCPUs (AMD EPYC).", "r²SCAN single point with band energies, 5 runs (6 atoms, 108 k-points): from 6 s (bands at 194 k-points) to 9 s (bands at 320 k-points) on 16 vCPUs (AMD EPYC), summing to 35 s.", "BoltzTraP2, band interpolation and Boltzmann transport (6 atoms, 6 bands, 689 irreducible k-points): 21 s on 4 vCPUs (AMD EPYC).", "Together these used 12 vCPU-minutes."]}}